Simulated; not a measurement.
{"material": "Hg₀.₃₇₅Zn₀.₆₂₅S/In₀.₂₅Ga₀.₇₅As on Ge(110)", "family": "junctions between semiconductors of different families", "design": {"substrate": "Ge", "face": "110", "first": "Hg0.375Zn0.625S", "second": "In0.25Ga0.75As"}, "junction": "Hg₀.₃₇₅Zn₀.₆₂₅S/In₀.₂₅Ga₀.₇₅As on Ge(110)", "substrate": "Ge", "face": "110", "method": "VASP. Each layer is strained to the substrate's lattice and relaxed in r²SCAN+rVV10. Its band edges are HSE06's, plus the shift that spin–orbit coupling gives the valence edge in r²SCAN. A superlattice of the two, relaxed in r²SCAN, lines them up. An alloy's conduction edge is the centre of its lowest unfolded valley. Its valence edge comes from the centre of its cell's three top levels, split again by the standard three-band formula, with its parents' calculated splitting under this strain and the cell's own strength of spin–orbit coupling.", "check_against_measurements": {"summary": "Against 14 measured junctions between families, the barrier for holes missed by 0.38 eV on average and by up to 0.75. Ten have germanium or its tin alloy as one side, six of them from one laboratory, and all ten steps came out too large in size. Only two join a III–V to a II–VI, and both came out about 0.2 eV too small. The other two, with silicon and copper chloride, came out 0.6 eV too small, and silicon-rich layers were left out of these rules after that was seen. Ten were measured on (001), where the offset depends on the interface's make-up, and all were calculated on (110). Barriers for electrons missed by 0.34 on average, their changes were no better than predicting none, and the gaps weren't scored.", "properties": {"barrier for holes": {"bar": "missed, with values 0.38 eV off on average against a bar of 0.34, though its error in a change is 0.17 where predicting no change has 0.49", "least_change_taken_as_resolved": "0.65 eV"}}, "failed": {"barrier for electrons": "an error in a change of 0.34 eV, against a bar of 0.17 and 0.33 for predicting no change"}}, "limits": "The atoms are at rest and the interfaces abrupt. Each layer is taken as coherent and uniform, whether or not it could be grown so. This method's gaps are mostly too small, by up to about 0.3 eV in cubic III–V compounds, 0.5 in cubic II–VI ones and 0.9 in ZnO, so it can close a narrow gap that is really open. Real interfaces between families mix and dope each other, which is left out. Against the centre of the top levels in cells of 256 atoms, in r²SCAN without spin–orbit coupling, an alloy's valence edge was mostly within 0.04 eV, but up to 0.12 too low in alloys of very unlike anions, whose highest, partly localised level lay up to 0.18 above it. The small cell also mixes the valleys, so the conduction edge can lie 0.3 eV above the cell's lowest level, and is then uncertain by about 0.1.", "definition": "A barrier is the step in energy that a carrier meets in passing from the first layer into the second, as the mean of the superlattice's two interfaces. For electrons it is the second layer's conduction edge less the first's, and for holes the first layer's valence edge less the second's.", "barriers_eV": {"HSE06": {"electrons": 0.358, "holes": -1.1}, "HSE06 with spin–orbit coupling": {"electrons": 0.358, "holes": -1.18}}, "alignment_as_calculated": "of type II, with electrons in the first layer and holes in the second, whose edges lie 0.62 eV apart (within the method's error of touching), though its smaller barrier is near enough to zero for the method's error to change the type", "first_layer": {"material": "Hg0.375Zn0.625S", "cell": "one special quasirandom structure of 32 atoms", "unstrained_a_by_Vegards_law_A": 5.573, "mean_strain_in_plane_percent": 1.38, "strain_along_growth_axis_percent": -1.67, "mean_tensile_stress_in_plane_GPa": 1.6, "mean_bond_lengths_A": {"Hg–S": 2.551, "Zn–S": 2.354}, "band_gap_eV": {"HSE06": 1.806, "HSE06 with spin–orbit coupling": 1.799}, "HSE06_valleys_above_conduction_edge_eV": {"Γ": [0.0], "L": [1.43, 1.43, 1.66, 1.62], "X": [2.26, 2.26, 2.2], "Δ": [2.34, 2.34, 2.29]}, "splitting_of_top_two_valence_bands_from_its_parents_under_this_strain_eV": 0.092, "small_cells_own_highest_level_above_the_valence_edge_eV": 0.083, "structure_before_relaxing": {"cell_A": [[7.99, 0.0, 0.0], [0.0, 11.3, 0.0], [0.0, 0.0, 7.817]], "symbols": ["Hg", "S", "Hg", "S", "Zn", "S", "Hg", "S", "Hg", "S", "Zn", "S", "Hg", "S", "Zn", "S", "Zn", "S", "Zn", "S", "Zn", "S", "Zn", "S", "Hg", "S", "Zn", "S", "Zn", "S", "Zn", "S"], "positions_A": [[0.0, 0.0, 0.977], [0.0, 1.412, 2.931], [1.998, 2.825, 2.931], [1.998, 4.238, 0.977], [0.0, 0.0, 4.885], [0.0, 1.412, 6.84], [1.998, 2.825, 6.84], [1.998, 4.238, 4.885], [0.0, 5.65, 0.977], [0.0, 7.062, 2.931], [1.998, 8.475, 2.931], [1.998, 9.888, 0.977], [0.0, 5.65, 4.885], [0.0, 7.062, 6.84], [1.998, 8.475, 6.84], [1.998, 9.888, 4.885], [3.995, 0.0, 0.977], [3.995, 1.412, 2.931], [5.993, 2.825, 2.931], [5.993, 4.238, 0.977], [3.995, 0.0, 4.885], [3.995, 1.412, 6.84], [5.993, 2.825, 6.84], [5.993, 4.238, 4.885], [3.995, 5.65, 0.977], [3.995, 7.062, 2.931], [5.993, 8.475, 2.931], [5.993, 9.888, 0.977], [3.995, 5.65, 4.885], [3.995, 7.062, 6.84], [5.993, 8.475, 6.84], [5.993, 9.888, 4.885]]}, "structure_after_relaxing": {"cell_A": [[7.99, 0.0, 0.0], [0.0, 11.3, 0.0], [0.0, 0.0, 7.75]], "symbols": ["Hg", "S", "Hg", "S", "Zn", "S", "Hg", "S", "Hg", "S", "Zn", "S", "Hg", "S", "Zn", "S", "Zn", "S", "Zn", "S", "Zn", "S", "Zn", "S", "Hg", "S", "Zn", "S", "Zn", "S", "Zn", "S"], "positions_A": [[-0.013, -0.116, 0.969], [-0.126, 1.391, 3.035], [2.06, 2.683, 2.956], [1.988, 4.256, 0.969], [-0.035, -0.074, 4.844], [-0.126, 1.391, 6.652], [2.06, 2.683, 6.731], [2.121, 4.412, 4.844], [-0.088, 5.702, 0.969], [-0.003, 7.356, 2.917], [2.034, 8.544, 2.95], [2.148, 9.826, 0.969], [-0.097, 5.645, 4.844], [-0.003, 7.356, 6.77], [2.034, 8.544, 6.737], [1.998, 9.973, 4.844], [4.04, -0.083, 0.969], [4.137, 1.237, 2.91], [5.954, 2.746, 2.94], [5.97, 4.02, 0.969], [4.032, -0.097, 4.844], [4.137, 1.237, 6.777], [5.954, 2.746, 6.747], [5.821, 4.163, 4.844], [4.039, 5.744, 0.969], [4.015, 7.222, 3.043], [5.968, 8.536, 2.949], [5.858, 9.767, 0.969], [4.023, 5.725, 4.844], [4.015, 7.222, 6.644], [5.968, 8.536, 6.738], [5.999, 9.91, 4.844]]}}, "second_layer": {"material": "In0.25Ga0.75As", "cell": "one special quasirandom structure of 32 atoms", "unstrained_a_by_Vegards_law_A": 5.76, "mean_strain_in_plane_percent": -1.91, "strain_along_growth_axis_percent": 1.26, "mean_tensile_stress_in_plane_GPa": -2.9, "mean_bond_lengths_A": {"Ga–As": 2.44, "In–As": 2.58}, "band_gap_eV": {"HSE06": 1.065, "HSE06 with spin–orbit coupling": 0.977}, "HSE06_valleys_above_conduction_edge_eV": {"Γ": [0.0], "L": [0.69, 0.69, 0.38, 0.39], "X": [0.88, 0.88, 0.6], "Δ": [0.9, 0.9, 0.63]}, "splitting_of_top_two_valence_bands_from_its_parents_under_this_strain_eV": 0.119, "small_cells_own_highest_level_above_the_valence_edge_eV": 0.01, "structure_before_relaxing": {"cell_A": [[7.99, 0.0, 0.0], [0.0, 11.3, 0.0], [0.0, 0.0, 8.241]], "symbols": ["In", "As", "In", "As", "Ga", "As", "Ga", "As", "Ga", "As", "In", "As", "Ga", "As", "Ga", "As", "Ga", "As", "In", "As", "Ga", "As", "Ga", "As", "Ga", "As", "Ga", "As", "Ga", "As", "Ga", "As"], "positions_A": [[0.0, 0.0, 1.03], [0.0, 1.412, 3.09], [1.998, 2.825, 3.09], [1.998, 4.238, 1.03], [0.0, 0.0, 5.15], [0.0, 1.412, 7.211], [1.998, 2.825, 7.211], [1.998, 4.238, 5.15], [0.0, 5.65, 1.03], [0.0, 7.062, 3.09], [1.998, 8.475, 3.09], [1.998, 9.888, 1.03], [0.0, 5.65, 5.15], [0.0, 7.062, 7.211], [1.998, 8.475, 7.211], [1.998, 9.888, 5.15], [3.995, 0.0, 1.03], [3.995, 1.412, 3.09], [5.993, 2.825, 3.09], [5.993, 4.238, 1.03], [3.995, 0.0, 5.15], [3.995, 1.412, 7.211], [5.993, 2.825, 7.211], [5.993, 4.238, 5.15], [3.995, 5.65, 1.03], [3.995, 7.062, 3.09], [5.993, 8.475, 3.09], [5.993, 9.888, 1.03], [3.995, 5.65, 5.15], [3.995, 7.062, 7.211], [5.993, 8.475, 7.211], [5.993, 9.888, 5.15]]}, "structure_after_relaxing": {"cell_A": [[7.99, 0.0, 0.0], [0.0, 11.3, 0.0], [0.0, 0.0, 8.248]], "symbols": ["In", "As", "In", "As", "Ga", "As", "Ga", "As", "Ga", "As", "In", "As", "Ga", "As", "Ga", "As", "Ga", "As", "In", "As", "Ga", "As", "Ga", "As", "Ga", "As", "Ga", "As", "Ga", "As", "Ga", "As"], "positions_A": [[-0.024, 0.006, 0.98], [-0.0, 1.308, 3.199], [2.023, 2.868, 3.107], [1.998, 4.303, 0.935], [-0.021, -0.015, 5.216], [-0.01, 1.512, 7.121], [2.02, 2.867, 7.197], [2.01, 4.331, 5.246], [-0.012, 5.686, 0.98], [-0.084, 6.966, 3.092], [2.009, 8.479, 3.114], [2.084, 9.853, 0.923], [-0.013, 5.692, 5.203], [0.001, 7.098, 7.217], [2.012, 8.469, 7.203], [1.996, 9.932, 5.27], [4.018, -0.023, 0.977], [3.995, 1.218, 3.086], [5.967, 2.869, 3.108], [5.993, 4.283, 0.924], [4.014, -0.016, 5.202], [4.013, 1.423, 7.215], [5.976, 2.868, 7.199], [5.979, 4.311, 5.26], [4.007, 5.684, 0.977], [4.077, 6.943, 3.099], [5.977, 8.445, 3.112], [5.907, 9.762, 1.026], [4.007, 5.694, 5.2], [3.995, 7.076, 7.202], [5.979, 8.466, 7.207], [5.992, 9.843, 5.173]]}}, "superlattice_before_relaxing": {"cell_A": [[7.99, 0.0, 0.0], [0.0, 11.3, 0.0], [0.0, 0.0, 31.996]], "symbols": ["Hg", "S", "Hg", "S", "Zn", "S", "Hg", "S", "Hg", "S", "Zn", "S", "Hg", "S", "Zn", "S", "Zn", "S", "Zn", "S", "Zn", "S", "Zn", "S", "Hg", "S", "Zn", "S", "Zn", "S", "Zn", "S", "Hg", "S", "Hg", "S", "Zn", "S", "Hg", "S", "Hg", "S", "Zn", "S", "Hg", "S", "Zn", "S", "Zn", "S", "Zn", "S", "Zn", "S", "Zn", "S", "Hg", "S", "Zn", "S", "Zn", "S", "Zn", "S", "In", "As", "In", "As", "Ga", "As", "Ga", "As", "Ga", "As", "In", "As", "Ga", "As", "Ga", "As", "Ga", "As", "In", "As", "Ga", "As", "Ga", "As", "Ga", "As", "Ga", "As", "Ga", "As", "Ga", "As", "In", "As", "In", "As", "Ga", "As", "Ga", "As", "Ga", "As", "In", "As", "Ga", "As", "Ga", "As", "Ga", "As", "In", "As", "Ga", "As", "Ga", "As", "Ga", "As", "Ga", "As", "Ga", "As", "Ga", "As"], "positions_A": [[7.977, 11.184, 0.969], [7.865, 1.391, 3.035], [2.06, 2.683, 2.956], [1.988, 4.256, 0.969], [7.956, 11.226, 4.844], [7.865, 1.391, 6.652], [2.06, 2.683, 6.731], [2.121, 4.412, 4.844], [7.902, 5.702, 0.969], [7.987, 7.356, 2.917], [2.034, 8.544, 2.95], [2.148, 9.826, 0.969], [7.893, 5.645, 4.844], [7.987, 7.356, 6.77], [2.034, 8.544, 6.737], [1.998, 9.973, 4.844], [4.04, 11.217, 0.969], [4.137, 1.237, 2.91], [5.954, 2.746, 2.94], [5.97, 4.02, 0.969], [4.032, 11.203, 4.844], [4.137, 1.237, 6.777], [5.954, 2.746, 6.747], [5.821, 4.163, 4.844], [4.039, 5.744, 0.969], [4.015, 7.222, 3.043], [5.968, 8.536, 2.949], [5.858, 9.767, 0.969], [4.023, 5.725, 4.844], [4.015, 7.222, 6.644], [5.968, 8.536, 6.738], [5.999, 9.91, 4.844], [7.977, 11.184, 8.718], [7.865, 1.391, 10.785], [2.06, 2.683, 10.706], [1.988, 4.256, 8.718], [7.956, 11.226, 12.593], [7.865, 1.391, 14.402], [2.06, 2.683, 14.48], [2.121, 4.412, 12.593], [7.902, 5.702, 8.718], [7.987, 7.356, 10.667], [2.034, 8.544, 10.7], [2.148, 9.826, 8.718], [7.893, 5.645, 12.593], [7.987, 7.356, 14.52], [2.034, 8.544, 14.487], [1.998, 9.973, 12.593], [4.04, 11.217, 8.719], [4.137, 1.237, 10.66], [5.954, 2.746, 10.69], [5.97, 4.02, 8.718], [4.032, 11.203, 12.594], [4.137, 1.237, 14.527], [5.954, 2.746, 14.497], [5.821, 4.163, 12.593], [4.039, 5.744, 8.718], [4.015, 7.222, 10.792], [5.968, 8.536, 10.699], [5.858, 9.767, 8.718], [4.023, 5.725, 12.593], [4.015, 7.222, 14.394], [5.968, 8.536, 14.488], [5.999, 9.91, 12.593], [7.966, 0.006, 16.48], [7.99, 1.308, 18.699], [2.023, 2.868, 18.606], [1.998, 4.303, 16.434], [7.969, 11.285, 20.715], [7.981, 1.512, 22.621], [2.02, 2.867, 22.697], [2.01, 4.331, 20.746], [7.978, 5.686, 16.48], [7.906, 6.966, 18.592], [2.009, 8.479, 18.613], [2.084, 9.853, 16.423], [7.977, 5.692, 20.703], [0.001, 7.098, 22.716], [2.012, 8.469, 22.702], [1.996, 9.932, 20.769], [4.018, 11.277, 16.476], [3.995, 1.218, 18.585], [5.967, 2.869, 18.607], [5.993, 4.283, 16.424], [4.014, 11.284, 20.702], [4.013, 1.423, 22.714], [5.976, 2.868, 22.698], [5.979, 4.311, 20.759], [4.007, 5.684, 16.476], [4.077, 6.943, 18.598], [5.977, 8.445, 18.611], [5.907, 9.762, 16.525], [4.007, 5.694, 20.699], [3.995, 7.076, 22.701], [5.979, 8.466, 22.707], [5.992, 9.843, 20.673], [7.966, 0.006, 24.728], [7.99, 1.308, 26.947], [2.023, 2.868, 26.854], [1.998, 4.303, 24.683], [7.969, 11.285, 28.963], [7.981, 1.512, 30.869], [2.02, 2.867, 30.945], [2.01, 4.331, 28.994], [7.978, 5.686, 24.728], [7.906, 6.966, 26.84], [2.009, 8.479, 26.862], [2.084, 9.853, 24.671], [7.977, 5.692, 28.951], [0.001, 7.098, 30.965], [2.012, 8.469, 30.95], [1.996, 9.932, 29.018], [4.018, 11.277, 24.724], [3.995, 1.218, 26.834], [5.967, 2.869, 26.855], [5.993, 4.283, 24.672], [4.014, 11.284, 28.95], [4.013, 1.423, 30.962], [5.976, 2.868, 30.947], [5.979, 4.311, 29.007], [4.007, 5.684, 24.725], [4.077, 6.943, 26.847], [5.977, 8.445, 26.859], [5.907, 9.762, 24.774], [4.007, 5.694, 28.948], [3.995, 7.076, 30.95], [5.979, 8.466, 30.955], [5.992, 9.843, 28.921]]}, "superlattice_after_relaxing": {"cell_A": [[7.99, 0.0, 0.0], [0.0, 11.3, 0.0], [0.0, 0.0, 31.996]], "symbols": ["Hg", "S", "Hg", "S", "Zn", "S", "Hg", "S", "Hg", "S", "Zn", "S", "Hg", "S", "Zn", "S", "Zn", "S", "Zn", "S", "Zn", "S", "Zn", "S", "Hg", "S", "Zn", "S", "Zn", "S", "Zn", "S", "Hg", "S", "Hg", "S", "Zn", "S", "Hg", "S", "Hg", "S", "Zn", "S", "Hg", "S", "Zn", "S", "Zn", "S", "Zn", "S", "Zn", "S", "Zn", "S", "Hg", "S", "Zn", "S", "Zn", "S", "Zn", "S", "In", "As", "In", "As", "Ga", "As", "Ga", "As", "Ga", "As", "In", "As", "Ga", "As", "Ga", "As", "Ga", "As", "In", "As", "Ga", "As", "Ga", "As", "Ga", "As", "Ga", "As", "Ga", "As", "Ga", "As", "In", "As", "In", "As", "Ga", "As", "Ga", "As", "Ga", "As", "In", "As", "Ga", "As", "Ga", "As", "Ga", "As", "In", "As", "Ga", "As", "Ga", "As", "Ga", "As", "Ga", "As", "Ga", "As", "Ga", "As"], "positions_A": [[7.989, 11.332, 0.8], [7.855, 1.24, 3.082], [2.045, 2.515, 2.915], [1.997, 4.079, 0.891], [7.951, 11.071, 4.874], [7.861, 1.247, 6.673], [2.046, 2.572, 6.692], [2.119, 4.27, 4.783], [7.934, 5.679, 0.768], [7.991, 7.205, 2.887], [2.029, 8.393, 2.984], [2.115, 9.774, 1.038], [7.892, 5.513, 4.819], [7.987, 7.198, 6.776], [2.034, 8.392, 6.729], [2.0, 9.832, 4.86], [4.021, 11.192, 0.927], [4.14, 1.099, 2.945], [5.959, 2.592, 3.003], [5.983, 3.976, 1.097], [4.033, 11.065, 4.874], [4.124, 1.105, 6.796], [5.95, 2.604, 6.756], [5.817, 4.033, 4.871], [4.027, 5.719, 0.831], [4.012, 7.086, 3.036], [5.975, 8.393, 2.922], [5.892, 9.745, 0.955], [4.021, 5.594, 4.834], [4.007, 7.061, 6.66], [5.964, 8.374, 6.726], [5.993, 9.755, 4.837], [7.97, 11.031, 8.727], [7.856, 1.229, 10.8], [2.055, 2.516, 10.699], [1.977, 4.106, 8.717], [7.955, 11.098, 12.634], [7.881, 1.372, 14.381], [2.054, 2.816, 14.74], [2.135, 4.252, 12.566], [7.9, 5.577, 8.751], [7.984, 7.225, 10.713], [2.031, 8.419, 10.692], [2.142, 9.675, 8.708], [7.927, 5.483, 12.618], [7.995, 7.15, 14.634], [2.042, 8.401, 14.46], [1.996, 9.831, 12.577], [4.033, 11.064, 8.722], [4.137, 1.074, 10.677], [5.951, 2.587, 10.65], [5.965, 3.888, 8.712], [4.028, 11.081, 12.644], [4.124, 1.234, 14.525], [5.961, 2.745, 14.432], [5.823, 4.06, 12.49], [4.02, 5.604, 8.757], [4.011, 7.104, 10.83], [5.967, 8.416, 10.716], [5.851, 9.611, 8.715], [4.016, 5.579, 12.6], [4.011, 7.023, 14.493], [5.965, 8.398, 14.55], [5.996, 9.762, 12.642], [7.957, 0.002, 16.498], [7.988, 1.437, 18.642], [2.03, 2.989, 18.67], [1.998, 4.53, 16.592], [7.978, 11.429, 20.679], [7.985, 1.636, 22.6], [2.023, 2.984, 22.734], [2.012, 4.45, 20.799], [7.92, 5.802, 16.553], [7.9, 7.105, 18.634], [2.012, 8.618, 18.577], [2.099, 9.898, 16.336], [7.977, 5.804, 20.715], [-0.001, 7.236, 22.703], [2.013, 8.608, 22.698], [1.999, 10.062, 20.75], [4.043, 11.274, 16.528], [4.011, 1.351, 18.555], [5.975, 3.025, 18.557], [6.002, 4.329, 16.306], [4.011, 11.425, 20.681], [4.011, 1.542, 22.709], [5.975, 2.985, 22.703], [5.979, 4.42, 20.752], [4.071, 5.783, 16.509], [4.092, 7.084, 18.603], [5.982, 8.589, 18.672], [5.907, 9.764, 16.543], [4.008, 5.811, 20.684], [3.998, 7.212, 22.676], [5.979, 8.606, 22.714], [5.995, 9.998, 20.7], [7.967, 0.13, 24.703], [7.989, 1.462, 26.904], [2.025, 3.02, 26.873], [1.997, 4.437, 24.695], [7.963, 11.421, 28.895], [7.981, 1.593, 30.818], [2.05, 2.89, 30.923], [2.011, 4.452, 29.038], [7.973, 5.814, 24.694], [7.903, 7.075, 26.801], [2.01, 8.589, 26.899], [2.084, 9.968, 24.695], [7.974, 5.814, 28.902], [0.005, 7.302, 30.828], [2.02, 8.643, 30.997], [1.998, 10.087, 29.038], [4.016, 11.402, 24.719], [3.997, 1.373, 26.81], [5.966, 3.029, 26.914], [5.992, 4.402, 24.684], [4.012, 11.443, 28.911], [4.0, 1.424, 30.993], [5.939, 2.882, 31.038], [5.977, 4.425, 29.126], [4.01, 5.81, 24.683], [4.081, 7.054, 26.805], [5.978, 8.558, 26.856], [5.907, 9.89, 24.784], [4.009, 5.815, 28.896], [3.996, 7.267, 30.828], [5.979, 8.628, 30.909], [5.982, 9.998, 28.881]]}, "run_times": ["r²SCAN+rVV10 relaxation of a strained layer in VASP, 2 runs (32 atoms): 1,478 to 2,779 s each on 16 vCPUs (Intel Xeon).", "r²SCAN and HSE06 levels of a strained layer in VASP, 2 runs (32 atoms): 1,526 to 1,535 s each on 16 vCPUs (Intel Xeon).", "r²SCAN levels of a strained layer, without and with spin–orbit coupling, in VASP, 2 runs (32 atoms): 667 to 766 s each on 16 vCPUs (Intel Xeon).", "r²SCAN relaxation of the superlattice in VASP (128 atoms): 3,239 s on 60 vCPUs (AMD EPYC)."]}